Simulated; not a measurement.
{"step": "AlH(CH3)2* → AlH(CH3)* + CH3*", "covered_by": "F*, 24 in the cell, or 17.5 a nm²", "face": "γ-TiAl(110)", "about": "Part of a network of reactions for the thermal atomic layer deposition of TiAl on itself. The slab was cut from the crystal at rev-vdW-DF2's lattice (a = 2.808, c = 4.064 Å), and is 8.4 Å thick, with its lowest 57% of atoms held and Al outermost. Its indices are those of the usual four-atom cell, whose a is √2 times that one. In rev-vdW-DF2 it had the lowest surface energy, by only 1 to 3%, of 8 endings of 5 low-index faces that aren't polar, each in its smallest cell, at chemical potentials midway between those of the film's equilibria with its two neighbouring solids. In rev-vdW-DF2's tests of this slab with Cl, CO and an adatom, a finer k-mesh than the energies' moved an energy of adsorption by up to 0.02 eV (1.3%), a wider cell (where the site was the same) by 0.02 eV (1.4%), and more held layers by 0.09 eV (6.0%), where the percentages are of those energies' mean size. The film is taken to be this form of the crystal, though it may grow in another, or be amorphous. The clean slab has no moment in rev-vdW-DF2, but r²SCAN+rVV10 has a magnetic state that is 5 meV an atom lower, which isn't used.", "method": "Plane-wave PAW DFT in our DFT code. rev-vdW-DF2 made the structures and vibrations, from starts that learned potentials proposed, and r²SCAN+rVV10, optB88-vdW and RPBE are single points on those structures. optB88-vdW is close kin to rev-vdW-DF2, so their agreement shows little. RPBE has no dispersion, so it binds large fragments too weakly, to the slab and to each other. A star marks what is adsorbed. Energies are electronic, with no zero-point energy unless they say so. PET-MAD ran with D3 dispersion. The slab is Al48Ti36, with its lowest 48 atoms held, in a cell of 1.37 nm² by 27.5 Å, with a dipole correction. Its k-mesh is 2×2 shifted for structures and 3×3 for energies, which are extrapolated from a Gaussian smearing of 0.2 eV. Each energy had a search for lower electronic states. rev-vdW-DF2's also tested for a magnet, and the other methods have spin only where it found one. In a bond or a structure the slab's atoms are marked (s) and the layer's (l), and z is from the slab's highest atom under the layer alone. Atoms count as bonded within 1.22 times the sum of their covalent radii plus 0.1 Å, and hollows of different stacking aren't told apart. Wavenumbers are with the slab held still, so by the reduced mass the stretch of a bond to one of its atoms is too low, by up to about half where that atom is much the lighter. The layer is held still too, so the stretch of a heavy atom's bond to one of its light atoms can be several times too low. The layer's copies are spectators, and whatever the equation names is added to them. Every structure has that same count, which stay whole on the slab but are arranged anew, and its energy is taken against the layer alone, as its own search arranged it, which needn't be the lowest way. What is added can squeeze the spectators into the rest of a small cell, which can cost more than on a wide face at this coverage. Only a metal atom that is added, bare or in a complex, may bond to spectators, and not if one of its ligands is their like. Any other bond to one counts as another species, and so as another step. Whether such a layer would form, or last at a process's temperature, isn't tested here. Each reactant and product is at its lowest found, in a cell of its own with the whole layer. But AlH(CH3)2* was sought by landing the free molecule, so a lower form may lie behind a barrier. A path may pass through such a form, and the values still count from the given one.", "the_layer_alone_in_rev-vdW-DF2": {"copies_by_their_bonds": {"F to 2 Al": 16, "F to 1 Al and 2 Ti": 8}, "copies_under_a_slab_atom": 2, "it_rebuilds_the_face": "It moves atoms of the slab by up to about 1.3 Å."}, "search": "The learned potential PET-MAD began 18 scans and 40 guesses with the bonds half made, tried tops in 112 further arrangements of the spectators, and refined the lowest.", "known_errors": ["Against 15 barriers of small molecules on Ru, Rh, Ir and NiAl, derived from measurements (three are those of functionals that match molecular beams, one of them RPBE), the mean absolute error was 0.41 eV (46% of the mean size) in rev-vdW-DF2, 0.50 (55%) in r²SCAN+rVV10, 0.35 (39%) in optB88-vdW and 0.16 (18%) in RPBE. On average rev-vdW-DF2 put the 7 from the gas 0.56 eV (77%) too low, the 5 splittings on the surface 0.29 eV (31%) too low and the 3 recombinations 0.28 eV (22%) too high. In rev-vdW-DF2, 29 differences between them of over 0.2 eV (0.87 on average) were 58% off, and 86% had the right sign. So rev-vdW-DF2 missed our pass mark (0.2 eV and 25%, with differences under 50% off and 85% right in sign). RPBE met it. Trends between faces are barely tested. No measured case had a halogen, a precursor or a large ligand, or was on Mo or a silicide.", "In all 26 whole reactions that were checked against tabulated enthalpies (of metal halides, carbonyls and RuO₄), all four methods put the way from the gaseous precursor to the film too far uphill, by a mean 1.6 to 1.9 eV a molecule (47% to 57% of the mean size). Their spread doesn't show this error, and how it's shared among the steps is unknown.", "That check is of clean faces. Among spectators only two values were checked, water's binding among O on Ru and CO's barrier to burning among O on Rh (with 0.44 of a layer, against the measured 0.5), and the mean absolute error was 0.18 eV (20% of the mean size) in rev-vdW-DF2, 0.33 (37%) in r²SCAN+rVV10, 0.18 (21%) in optB88-vdW and 0.27 (30%) in RPBE. These are too few for a pass.", "A lower arrangement may exist. A fragment that is no step's reactant has seldom had such a start.", "Of 161 random states and tops on covered faces, a search twice as long from another seed found one lower by over 0.1 eV for 29 (18%), by 1.12 eV at most, and only a higher one for 25. It found one for 1 of the 2 that had none.", "In 14 random cases with no spin in the narrower cells, VASP's r²SCAN+rVV10 gave the saddles' heights over their two ends within 0.008 eV of this program's on average (1.0% of their mean size), and 0.04 eV at worst."], "outcome": "Its barrier is unknown, which doesn't show that the step is slow. At the top that was found, a spectator had reacted or been pushed off, or an atom of the slab had left its site. That may mean that the layer leaves it no room or reacts with it, or only that the search failed.", "reaction_energy_eV": {"covered": {"r²SCAN+rVV10": -0.57, "optB88-vdW": -0.6, "RPBE": -0.45, "signs": "agree"}, "clean": {"rev-vdW-DF2": 0.09, "r²SCAN+rVV10": 0.14, "optB88-vdW": 0.01, "RPBE": -0.15}}, "notes": ["AlH(CH3)2* is bound differently on the clean face (Al to 2 Al and 2 Ti; C to 1 Al; H to 1 Al and 1 Ti), so the two faces' values are of unlike states.", "AlH(CH3)* is bound differently on the clean face (Al to 4 Al and 1 Ti; H to 1 Al), so the two faces' values are of unlike states."], "doubts": ["Some of these results are doubtful; see the notes after them."], "notes_on_the_results": {"doubts": ["AlH(CH3)2*, with the layer, moves an atom of the slab by about 1.81 Å, so it doesn't simply lie on the face as that was cut.", "In rev-vdW-DF2 1 of 6 starts of AlH(CH3)2* didn't stay as they were. The lowest of those moved an atom of the surface by 1.9 Å, 0.13 eV above the given state.", "On PET-MAD 21 of 112 starts of AlH(CH3)2* broke up, so it may split where it reaches the slab, as most of those starts put it in a ready hole in the layer. Its state is only the lowest that stayed whole.", "AlH(CH3)*, with the layer, moves an atom of the slab by about 1.32 Å, so it doesn't simply lie on the face as that was cut.", "CH3*, with the layer, moves an atom of the slab by about 1.47 Å, so it doesn't simply lie on the face as that was cut."]}, "run_times": ["a search for a fragment's layers with the learned potential PET-MAD (116 atoms): 7,707 s on 16 vCPUs (AMD EPYC).", "anneals by molecular dynamics, and relaxations with a learned potential, and not DFT (108 atoms): 77 s on one shared H100.", "relaxations with a learned potential, and not DFT (108 atoms): 2 s on one shared H100.", "rev-vdW-DF2 relaxation of a slab in our DFT code, 4 runs (108 atoms): 86 to 126 s each on 16 vCPUs (AMD EPYC).", "rev-vdW-DF2 single point on a slab in our DFT code, with a search for lower electronic states, 4 runs (108 to 118 atoms): 22 to 1,550 s each on 16 vCPUs (AMD EPYC, Intel Xeon).", "a search for a fragment's poses with the learned potential PET-MAD (94 atoms): 965 s on 16 vCPUs (AMD EPYC).", "a search for a step's saddles with the learned potential PET-MAD, 2 runs (94 to 118 atoms): 2,974 to 3,810 s each on 16 vCPUs (AMD EPYC, Intel Xeon).", "a search for a fragment's poses among spectators with the learned potential PET-MAD (118 atoms): 2,883 s on 16 vCPUs (AMD EPYC).", "rev-vdW-DF2 search for a saddle and its ends in our DFT code, with the learned potential PET-MAD choosing the steps (118 atoms): 1,388 s on 16 vCPUs (AMD EPYC).", "r²SCAN+rVV10 single point on a slab in our DFT code, with a search for lower electronic states, 2 runs (108 to 118 atoms): 498 to 893 s each on 16 vCPUs (Intel Xeon).", "optB88-vdW single point on a slab in our DFT code, with a search for lower electronic states, 2 runs (108 to 118 atoms): 52 to 60 s each on 16 vCPUs (AMD EPYC).", "RPBE single point on a slab in our DFT code, with a search for lower electronic states, 2 runs (108 to 118 atoms): 60 to 73 s each on 16 vCPUs (Intel Xeon).", "rev-vdW-DF2 force constants of an adsorbate by finite differences in our DFT code, 2 runs (118 atoms): 897 to 1,745 s each on 16 vCPUs (Intel Xeon)."]}